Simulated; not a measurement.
{"formula": "Ta2C", "space_group": "P-3m1", "property": "relaxed structure and ground state", "method": {"name": "LAK", "program": "VASP 6.6.1", "in_general": "The crystal is relaxed with density functional theory in VASP, a plane-wave PAW code, using LAK, a meta-GGA functional, with spin. DFT starts from a learned potential's guess (PET-MAD or PET-OMat) where that lies near the starting structure, and from the starting structure too where the guess goes far. A few collinear magnetic orders are tried wherever a moment survives, and the relaxation keeps the starting symmetry unless such an order lowers it. All this is at 0 K, for perfectly ordered crystals, without zero-point energy, spin–orbit coupling, a Hubbard U or long-range dispersion forces. VASP gives the energies, forces and stresses, and our own optimiser moves the atoms and the cell, with the stress corrected for the finite cutoff."}, "structure": {"cell": {"a": 3.129, "c": 4.983}, "sites": [["Ta", "2d", "1/3", "2/3", 0.2531], ["C", "1a", 0, 0, 0]], "relaxed_in": "LAK", "starting_structure": "a measured one from the Crystallography Open Database", "before_relaxation": {"space_group": "P-3m1", "cell": {"a": 3.106, "c": 4.946}, "sites": [["Ta", "2d", "1/3", "2/3", 0.252], ["C", "1a", 0, 0, 0]]}}, "values": {"volume_Å3_per_atom": 14.08, "density_g_per_cm3": 14.7, "formation_energy_eV_per_atom": -0.681, "band_gap_eV": 0.0, "magnetic_order": "none"}, "measured": ["Measured at an unlisted temperature: a = 3.106 Å and c = 4.946 Å (Zeitschrift für Kristallographie - New Crystal Structures 216, 329, 2001; COD 8101059). The relaxed volume is 2.2% larger. In the measured cell, the relaxed fractional coordinates put every atom within 0.01 Å of its measured place."], "notes_on_the_results": {"notes": ["Relaxed Ta₂C: space group P-3m1, 3 atoms in the primitive cell, 14.08 Å³ per atom, 14.70 g/cm³", "Neighbours: Ta has 3 C at 2.20 Å and 12 Ta (3 at 3.05, 3 at 3.10 and 6 at 3.13 Å). C has 6 Ta at 2.20 Å [CTa₆ octahedron].", "Formation energy: −0.681 eV per atom, from bcc Ta (space group Im-3m) and graphite (space group P6_3/mmc).", "Magnetism: no moments. No lower state came from starting with parallel spins.", "Band gap (LAK): none, so it is a metal. Its electrons could fill whole bands, but these overlap the next by at least 0.88 eV. The density of states at the Fermi level, averaged over about 0.1 eV, is 0.21 per eV per atom."]}, "run_times": {"this_calculation": ["VASP, LAK single point, 3 runs (3 atoms, light settings): from 23 s (700 k-points) to 83 s (700 k-points, spin-polarised) on 4 vCPUs (Intel Xeon), summing to 3.0 min.", "The learned potential PET-OMat, finite-difference Hessian to precondition DFT's relaxation, 2 runs (3 atoms): 8 to 11 s each on 4 vCPUs (Intel Xeon).", "VASP, LAK relaxation (3 atoms, 576 k-points, 5 steps): 2.5 min on 4 vCPUs (Intel Xeon).", "VASP, LAK relaxation (3 atoms, 3,179 k-points, 4 steps): 2.7 min on 16 vCPUs (AMD EPYC).", "VASP, LAK single point with band energies (3 atoms, 1,352 k-points, bands at 323 k-points): 2.5 min on 4 vCPUs (Intel Xeon).", "Together these used 77 vCPU-minutes."]}}